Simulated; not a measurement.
{"formula": "Cs2SnGe3O9", "space_group": "P6_3/m", "property": "lattice thermal conductivity", "of": {"temperature_K": 600}, "method": {"name": "the phonons' Boltzmann equation with three-phonon, four-phonon and isotope scattering, and wave-like tunnelling between branches, on forces from r²SCAN", "program": "The DFT code, phono3py 4.13 and FourPhonon 1.3, with our own scripts for the force constants", "known_error": "In our test of r²SCAN near 300 K on 7 crystals with such strongly damped phonons, it was typically a factor of 1.4 from the measured value, and mostly too low."}, "notes": ["The conductivity is a mean over directions, for the perfect lattice as it is at 0 K, whether or not that survives to this temperature.", "The force constants were fitted to the forces in 48 randomly displaced supercells, with Born charges found by perturbation theory with r²SCAN.", "The strongest bonds set the cubic forces' share, which says little of a loosely held atom.", "The carriers' medians are weighted by the heat that each mode carries, and that of the free path needn't be the product of the other two. These medians follow whichever modes still carry the heat, so more scattering can raise them.", "Branches are counted from the lowest at each wavevector.", "The phonons' mesh has 245 wavevectors, and a listed mode's share of the heat is that of all its equivalent wavevectors together. The modes nearest Γ also stand for the longer waves that the mesh misses, so their shares, and those of the lowest frequencies, depend on the mesh. The four-phonon rates are sampled at random, so the lifetime and share of a mode that is scattered mostly that way can be far off.", "Tunnelling between branches is in the conductivity, and is left out of the shares of the heat and of the medians.", "An element's sites are numbered in the order in which the structure lists them.", "Wavevectors q are in the reciprocal axes of the conventional cell.", "The values leave out spin–orbit coupling.", "The remaining notes are on the crystal's structure and ground state.", "The gap in r²SCAN is typically 20 to 30% too narrow, by our tests."], "caution": "Some of these results are doubtful; see the notes after them.", "values": {"conductivity_W_per_m_K": 1.1, "conductivity_by_axis_W_per_m_K": {"a": 1.0, "b": 1.0, "c": 1.4}, "isotopically_pure_conductivity_W_per_m_K": 1.2, "conductivity_in_100_nm_grains_W_per_m_K": 1.1, "conductivity_by_axis_within_one_100_nm_grain_W_per_m_K": {"a": 0.93, "b": 0.93, "c": 1.3}, "frequency_below_which_heat_is_carried_in_100_nm_grains_cm-1": {"50%": 47, "90%": 274}, "percent_of_heat_by_the_lowest_three_branches_in_100_nm_grains": 58, "lattice_thermal_diffusivity_mm2_per_s": 0.49, "isochoric_heat_capacity_MJ_per_m3_K": 2.34, "heat_carriers": {"median_free_path_nm": 9.9, "median_speed_km_per_s": 2.4, "median_lifetime_ps": 4.4, "percent_of_heat_capacity_that_carries_half_the_heat": 0.46}, "frequency_below_which_heat_is_carried_cm-1": {"50%": 38, "90%": 236}, "percent_of_heat_by_frequency_cm-1": {"0 to 50": 61, "50 to 100": 14, "100 to 150": 9, "150 to 200": 3, "200 to 250": 3, "250 to 300": 2, "300 to 350": 1, "350 to 400": 1, "400 to 450": 1, "over 450": 4}, "percent_of_heat_by_branch": {"1": 15, "2": 33, "3": 16, "4": 2, "5": 2, "6": 0, "7 to 90": 32}, "modes_that_carry_the_most_heat": [{"branch": 2, "at": "q = (1/7, 0, 1/5)", "equivalent_wavevectors": 12, "frequency_cm-1": 28, "speed_km_per_s": 2.6, "lifetime_ps": 16, "percent_of_heat": 12.0}, {"branch": 2, "at": "q = (1/7, 0, 0)", "equivalent_wavevectors": 6, "frequency_cm-1": 21, "speed_km_per_s": 2.7, "lifetime_ps": 18, "percent_of_heat": 8.9}, {"branch": 3, "at": "q = (1/7, 0, 0)", "equivalent_wavevectors": 6, "frequency_cm-1": 36, "speed_km_per_s": 4.6, "lifetime_ps": 4.6, "percent_of_heat": 6.5}, {"branch": 1, "at": "q = (1/7, 0, 1/5)", "equivalent_wavevectors": 12, "frequency_cm-1": 27, "speed_km_per_s": 2.5, "lifetime_ps": 8.1, "percent_of_heat": 5.5}, {"branch": 3, "at": "q = (0, 0, 1/5)", "equivalent_wavevectors": 2, "frequency_cm-1": 34, "speed_km_per_s": 4.9, "lifetime_ps": 8.4, "percent_of_heat": 4.0}, {"branch": 1, "at": "q = (1/7, 0, 0)", "equivalent_wavevectors": 6, "frequency_cm-1": 20, "speed_km_per_s": 2.5, "lifetime_ps": 6.8, "percent_of_heat": 2.8}, {"branch": 3, "at": "q = (1/7, 0, 1/5)", "equivalent_wavevectors": 12, "frequency_cm-1": 47, "speed_km_per_s": 4.0, "lifetime_ps": 1.4, "percent_of_heat": 2.5}, {"branch": 2, "at": "q = (1/7, 1/7, 0)", "equivalent_wavevectors": 6, "frequency_cm-1": 36, "speed_km_per_s": 2.4, "lifetime_ps": 7.5, "percent_of_heat": 2.1}], "heat_capacity_weighted_anharmonic_linewidth_percent_of_frequency": 7.8, "that_linewidth_without_four_phonon_scattering_percent": 4.9, "cubic_forces_at_classical_thermal_displacements_percent_of_harmonic": 23, "four_phonon_percent_of_heat_carrying_phonons_scattering": 31, "tunnelling_percent_of_conductivity": 49}, "structure": {"cell": {"a": 7.316, "c": 10.511}, "sites": [["Cs", "4f", "1/3", "2/3", 0.0592], ["Sn", "2b", 0, 0, 0], ["Ge", "6h", 0.3742, 0.2336, 0.25], ["O", "6h", 0.4951, 0.076, 0.25], ["O", "12i", 0.031, 0.2466, 0.6088]], "relaxed_in": "r²SCAN", "starting_structure": "a measured one from the Crystallography Open Database"}, "ground_state": {"method": "r²SCAN", "program": "dft", "energy_above_hull_meV_per_atom": 0, "magnetic_order": "none"}, "notes_on_the_results": {"notes": ["The conductivity would be 30% higher without four-phonon scattering, and unchanged in the relaxation-time approximation.", "Our own correction for the longest sound waves, which phono3py's mesh samples poorly, gives 9% of the conductivity.", "The grains' walls are taken to scatter every phonon. The conductivity in grains includes 0.56 W/(m K) of tunnelling, which was calculated again with the walls' scattering added to the modes' widths. The values by axis within one grain include tunnelling.", "Tunnelling isn't calculated again for the mean values without four-phonon scattering and with one isotope of each element, but is held at 0.56 W/(m K).", "By the fitted force constants, the lowest optical mode at Γ is 59 cm⁻¹, moving the atoms mostly along c, with 96% of its kinetic energy on Cs; and the lowest mode of the waves that double the cell, at M, is 42 cm⁻¹, moving the atoms mostly along c, with 66% of its kinetic energy on Cs, 23% on O (22% on O2) and 11% on Ge. A mode can be low because its atoms are heavy, so these shares needn't show which atom is held most loosely.", "At 600 K its phonons are strongly damped. Heat then also shifts their frequencies, which is left out, and can change the value by a third or more.", "A separate calculation of its harmonic spectrum, by frozen waves, found no imaginary mode at its own wavevectors."]}, "run_times": {"this_property": ["Drawing of randomly displaced supercells: 2 s on 4 vCPUs (AMD EPYC).", "r²SCAN single point, 48 runs: from 8 s (90 atoms, 2 k-points) to 41 s (150 atoms, 6 k-points) on 16 vCPUs (AMD EPYC), summing to 14 min.", "r²SCAN single point, 4 runs (90 atoms, 1 k-point): 15 to 17 s each on 4 vCPUs (AMD EPYC), summing to 63 s.", "r²SCAN DFPT permittivity and Born charges with their ground state (30 atoms, 48 k-points, further k-points of its own for the field's response): 35 s on 16 vCPUs (AMD EPYC).", "phono3py and FourPhonon, phonon Boltzmann transport with three-phonon scattering and randomly sampled four-phonon processes, after a fit of force constants to given forces (30 atoms, 245 three-phonon q-points): 6.0 min on 16 vCPUs (AMD EPYC).", "Together these used 5.5 vCPU-hours."]}}